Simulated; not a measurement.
{"formula": "CaMg(HAsO4)2·2H2O", "space_group": "P-1", "property": "relaxed structure and formation energy", "method": {"name": "r²SCAN+rVV10", "program": "dft", "known_error": "On layered crystals in our tests, it missed measured formation enthalpies by 0.08 eV per atom and volumes by 1.9% on average. Its competing phases and elements may have used any of our builds. Put on one zero, their energies agreed within 0.13 meV per atom in nine of ten, but about one magnetic run in fifty ended in another state."}, "notes": ["A learned potential took the relaxation's first steps, and DFT finished it. No distortion of lower symmetry was looked for, except any that an order of spins or orbitals brings, so the crystal may be unstable against one.", "The hull is built from a list of measured and predicted phases of these elements, in the same method. Most of those were relaxed by a learned potential and then loosely by DFT, which in a few left the potential's cell as it was.", "The formation energy leaves out zero-point energy, which matters with so much hydrogen.", "A label such as H1 counts that element's sites, in the structure's order.", "Our list of phases has no other structure of this formula, so none was compared.", "The gap in r²SCAN+rVV10 is typically 20 to 30% too narrow, by our tests."], "structure": {"cell": {"a": 6.837, "b": 7.458, "c": 8.326, "alpha": 83.91, "beta": 82.8, "gamma": 82.06}, "sites": [["Ca", "2i", 0.133, 0.3924, 0.1701], ["Mg", "2i", 0.341, 0.6487, 0.4218], ["H", "2i", 0.149, 0.0995, 0.9435], ["H", "2i", 0.2166, 0.0117, 0.107], ["H", "2i", 0.2419, 0.9661, 0.6815], ["H", "2i", 0.2908, 0.0059, 0.3432], ["H", "2i", 0.4276, 0.718, 0.046], ["H", "2i", 0.499, 0.0828, 0.7333], ["As", "2i", 0.1642, 0.2701, 0.575], ["As", "2i", 0.3672, 0.6291, 0.8099], ["O", "2i", 0.0597, 0.6287, 0.3546], ["O", "2i", 0.135, 0.1157, 0.059], ["O", "2i", 0.162, 0.1864, 0.3975], ["O", "2i", 0.1805, 0.524, 0.9065], ["O", "2i", 0.2307, 0.0923, 0.7199], ["O", "2i", 0.3064, 0.7618, 0.6436], ["O", "2i", 0.3438, 0.405, 0.5663], ["O", "2i", 0.3622, 0.8955, 0.2921], ["O", "2i", 0.421, 0.516, 0.2112], ["O", "2i", 0.4258, 0.7825, 0.9368]], "relaxed_in": "r²SCAN+rVV10", "before_relaxation": {"source": "a calculated one from the Open Quantum Materials Database", "space_group": "P-1", "cell": {"a": 6.839, "b": 7.418, "c": 8.28, "alpha": 84.5, "beta": 82.82, "gamma": 82.3}, "sites": [["Ca", "2i", 0.1328, 0.3895, 0.1692], ["Mg", "2i", 0.3405, 0.6514, 0.4198], ["H", "2i", 0.153, 0.1038, 0.9322], ["H", "2i", 0.2113, 0.0088, 0.0991], ["H", "2i", 0.2498, 0.9568, 0.6819], ["H", "2i", 0.2877, 0.0084, 0.3389], ["H", "2i", 0.4238, 0.7201, 0.0529], ["H", "2i", 0.4968, 0.0824, 0.7369], ["As", "2i", 0.1643, 0.2677, 0.5762], ["As", "2i", 0.366, 0.6298, 0.8122], ["O", "2i", 0.0626, 0.6299, 0.3511], ["O", "2i", 0.1339, 0.1172, 0.051], ["O", "2i", 0.1597, 0.1812, 0.3943], ["O", "2i", 0.1771, 0.5197, 0.9056], ["O", "2i", 0.2363, 0.0888, 0.722], ["O", "2i", 0.3048, 0.7666, 0.6434], ["O", "2i", 0.3458, 0.4079, 0.5653], ["O", "2i", 0.3624, 0.8953, 0.2872], ["O", "2i", 0.4186, 0.5172, 0.2072], ["O", "2i", 0.421, 0.7876, 0.943]]}}, "values": {"formation_energy_eV_per_atom": -1.707, "energy_above_hull_meV_per_atom": 14, "cohesive_energy_eV_per_atom": 4.34, "band_gap_eV": 4.85, "gap_is_direct": false, "least_direct_gap_eV": 4.91, "density_g_per_cm3": 3.04, "volume_Å3_per_atom": 10.39, "magnetic_order": "none", "dimensions_of_bonding": 2, "is_polar": false, "nearest_neighbours_Å": {"H–O": 0.97, "As–O": 1.67, "Mg–O": 2.05, "Ca–O": 2.3}, "neighbours": {"Ca": "6 O at 2.30 to 2.42 Å [1 more O at 3.17 Å]", "Mg": "6 O at 2.05 to 2.15 Å [MgO₆ octahedron, angles 79 to 109°]", "H1, H2, H5 and H6": "1 O at 0.97 to 0.98 Å, facing 1 O at 1.84 to 1.99 Å (O–H···O 149 to 167°)", "H3 and H4": "1 O at 1.00 to 1.02 Å, facing 1 O at 1.58 Å (O–H···O 166 to 171°)", "As1 and As2": "4 O at 1.67 to 1.75 Å [AsO₄ tetrahedron, angles 102 to 117°]", "O1 and O9": "1 As at 1.68 to 1.69 Å, 1 Mg at 2.08 to 2.10 Å and 1 Ca at 2.36 to 2.42 Å", "O2": "2 H at 0.97 Å (105° apart) and 1 Ca at 2.35 Å", "O3": "1 H at 1.58 Å (bonded to another atom), 1 As at 1.67 Å and 1 Ca at 2.32 Å", "O4": "1 As at 1.67 Å and 2 Ca at 2.30 and 2.31 Å", "O5 and O10": "1 H at 0.98 to 1.02 Å and 1 As at 1.75 Å", "O6": "1 H at 1.58 Å (bonded to another atom), 1 As at 1.68 Å and 1 Mg at 2.08 Å", "O7": "1 As at 1.68 Å and 2 Mg at 2.07 and 2.15 Å", "O8": "2 H at 0.98 and 1.00 Å (106° apart) and 1 Mg at 2.05 Å"}, "shortest_distances_of_other_pairs_Å": {"Mg–Mg": 3.18, "Ca–Mg": 3.52, "Ca–Ca": 3.66}, "lowest_mixture_of_other_formulas": [{"formula": "Mg3(AsO4)2·8H2O", "space_group": "C2/m", "share_of_atoms": 0.463, "formation_energy_eV_per_atom": -1.518, "structure_is_by_analogy": true}, {"formula": "Ca2Mg(AsO4)2·2H2O", "space_group": "P2_1/c", "share_of_atoms": 0.237, "formation_energy_eV_per_atom": -2.06, "structure_is_from": "the Materials Project"}, {"formula": "CaAs2O6", "space_group": "P-31m", "share_of_atoms": 0.225, "formation_energy_eV_per_atom": -1.999, "structure_is_from": "the Materials Project"}, {"formula": "H2O", "space_group": "R-3", "share_of_atoms": 0.075, "formation_energy_eV_per_atom": -1.067, "structure_is_from": "the Materials Project"}], "energy_above_that_mixture_meV_per_atom": 14}, "notes_on_the_results": {"notes": ["Through its 6 O, Ca shares edges with 1 Ca and 1 Mg, and corners with 5 As. Through its 6 O, Mg shares edges with 1 Ca and 1 Mg, and corners with 5 As. Through its 4 O, As1 shares corners with 2 Ca and 3 Mg. Through its 4 O, As2 shares corners with 3 Ca and 2 Mg.", "The strongest bonds, judged by their lengths, form layers, and the shortest contact between those is H–O at 1.58 Å. Between atoms other than H it is O–O at 2.58 Å.", "The formation energy is relative to fcc Ca, hcp Mg, H₂ molecules, grey As and O₂ molecules.", "No moments survive from a start with parallel spins.", "The band gap is indirect, from a point near k = (−0.36, 0.38, 0.24) to Γ. The least direct gap lies at Γ. Here k is in the reciprocal axes of the conventional cell."]}, "run_times": {"relaxation_and_ground_state": ["The learned potential PET-MAD, first guess at the structure, which DFT may not use (40 atoms): 21 s on 4 vCPUs (AMD EPYC).", "r²SCAN+rVV10 single point (40 atoms, 24 k-points, spin-polarised): 28 s on 16 vCPUs (Intel Xeon).", "r²SCAN+rVV10 relaxation, 2 runs (40 atoms): 13 s (108 k-points, 2 steps) and 14 s (24 k-points, 11 steps) on 16 vCPUs (AMD EPYC).", "r²SCAN+rVV10 single point with band energies, 2 runs (40 atoms, 24 k-points): 6 s (bands at 22 k-points) and 57 s (bands at 114 k-points) on 16 vCPUs.", "Together these used 33 vCPU-minutes."]}}